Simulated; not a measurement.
{"formula": "K3Ac(BO3)2", "space_group": "P-3m1", "property": "refractive index and optical absorption", "method": {"name": "r²SCAN by independent particles, moved to HSE06's gap, without excitons, local fields, phonons or spin–orbit coupling", "program": "dft", "known_error": "In our tests on 54 crystals with direct gaps over 1.2 eV, it missed the refractive index measured below the gap by 3% on average, while Abbe numbers were about a quarter too high, and absorption near the edge was often only half the measured."}, "notes": ["The remaining notes are on the crystal's structure and ground state.", "The gap in r²SCAN is typically 20 to 30% too narrow, by our tests."], "structure": {"cell": {"a": 5.698, "c": 7.009}, "sites": [["K", "1a", 0, 0, 0], ["K", "2d", "1/3", "2/3", 0.2043], ["Ac", "1b", 0, 0, 0.5], ["B", "2d", "1/3", "2/3", 0.7285], ["O", "6i", 0.1932, 0.8068, 0.7299]], "relaxed_in": "r²SCAN", "starting_structure": "a calculated one from the Alexandria database"}, "values": {"refractive_index_at_long_wavelengths": 1.62, "electronic_permittivity": 2.63, "refractive_index_at_589_nm": 1.64, "refractive_index_at_589_nm_by_polarisation": {"across c": 1.65, "along c": 1.62}, "birefringence_at_long_wavelengths": 0.027, "birefringence_at_589_nm": 0.029, "abbe_number": 57, "onset_of_direct_absorption_at_1_per_μm_eV": 5.77, "onset_above_band_gap_eV": 1.38, "onset_of_direct_absorption_at_10_per_μm_eV": 7.02, "direct_absorption_at_589_nm_per_μm": 0, "efficiency_of_an_ideal_solar_cell_0.5_μm_thick_by_direct_absorption_percent": 0.0}, "ground_state": {"method": "r²SCAN", "program": "dft", "energy_above_hull_meV_per_atom": 0, "magnetic_order": "none"}, "notes_on_the_results": {"notes": ["Every transition is moved up by 1.05 eV, which makes the least direct gap 4.38 eV, as in HSE06. That is also its band gap.", "The transition across r²SCAN's least direct gap, at Γ, is forbidden or nearly so: its Kane energy 2|p|²/m is under 0.01 eV. The first transition at that point whose mean Kane energy is 1 eV or more lies 1.34 eV higher.", "Direct absorption that is under 1 per μm, but can still matter in a thick piece, begins at the least direct gap of 4.38 eV.", "Some polarisation reaches 1 per μm at 5.74 eV, and at 6.32 eV all of them do, a spread of 0.58 eV. By axis, it is first reached at 5.74 eV across c and 6.32 eV along c.", "Up to 11 eV, the mean ε₂, smoothed by 0.1 eV, has peaks of 0.79 at 7.2 eV and 4.1 at 9.5 eV.", "The onsets share the error of HSE06's gap. In our tests on crystals other than halides to which it gave 4 to 6 eV, HSE06 missed 14 measured band gaps by 0.4 eV on average, nearly always too narrow, and 28 edges of absorption by as much, either way."]}, "run_times": {"this_property": ["HSE06 single point with band energies (12 atoms, 36 k-points, bands at 2 k-points): 16 s on 16 vCPUs (AMD EPYC).", "r²SCAN single point with independent-particle optics, 2 runs (12 atoms, 100 k-points): 11 s (1 k-point for the optics, 33 empty bands) and 4.0 min (53 empty bands, k·p interpolation between the k-points) on 4 vCPUs (AMD EPYC).", "Together these used 21 vCPU-minutes."]}}